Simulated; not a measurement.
{"formula": "CdTcO4Cl", "space_group": "C2/m", "property": "phonon spectrum", "method": {"name": "harmonic phonons by finite displacements in r²SCAN", "program": "Our DFT code for the forces and phonopy 4.13 for the interpolation, with our own scripts for the force constants and sums", "known_error": "In our tests of r²SCAN, 11 of 136 crystals with a measured structure had an imaginary mode, and in 7 crystals whose lowest mode was at 20i to 73i cm⁻¹, VASP's lay within 9 cm⁻¹ of it."}, "notes": ["The force constants are from frozen waves at 6 distinct wavevectors, on a superlattice that is at least 11 Å across.", "The LO–TO splitting is from Born charges and ε∞ found by perturbation theory in our DFT code with r²SCAN.", "The optical frequencies at Γ are without the shift of the longitudinal modes.", "The zone's boundary is listed only where a wave doubles the cell.", "The dispersion's lines are in the reciprocal axes of the conventional cell, and run from Γ up to the wave that doubles the primitive cell. A point with * is interpolated, which is least sure for the lowest branches, and can make a real mode imaginary. At ζ = 0 the longitudinal modes have their shift for that direction.", "A negative frequency is an imaginary one.", "Wavevectors q are in the reciprocal axes of the conventional cell.", "The remaining notes are on the crystal's structure and ground state.", "The gap in r²SCAN is typically 20 to 30% too narrow, by our tests."], "caution": "Some of these results are doubtful; see the notes after them.", "values": {"has_imaginary_modes": true, "most_imaginary_frequency_cm-1": -35, "most_imaginary_at": "q = (0, 0, 1/2)", "highest_frequency_cm-1": 989, "optical_frequencies_at_gamma_cm-1": [-32, -5, 20, 41, 64, 81, 82, 84, 85, 93, 115, 118, 128, 134, 157, 179, 184, 205, 223, 233, 268, 317, 321, 326, 333, 333, 339, 347, 351, 352, 358, 901, 906, 914, 931, 931, 941, 970, 972], "highest_longitudinal_frequency_at_gamma_cm-1": 989, "frequencies_at_zone_boundary_cm-1": {"q = (0, 0, 1/2)": [-35, -16, 28, 28, 29, 42, 47, 58, 73, 82, 86, 89, 90, 100, 119, 127, 147, 161, 181, 182, 207, 232, 248, 267, 317, 321, 327, 332, 333, 340, 350, 351, 353, 357, 901, 905, 915, 928, 934, 961, 972, 989], "q = (1, 0, 1/2)": [-32, 31, 38, 44, 58, 60, 62, 80, 85, 85, 85, 90, 91, 95, 123, 131, 144, 159, 179, 181, 205, 217, 243, 266, 312, 313, 325, 328, 333, 334, 350, 353, 359, 364, 899, 912, 931, 934, 955, 961, 966, 966], "q = (1, 0, 0)": [-31, 29, 42, 44, 53, 58, 60, 79, 80, 82, 87, 92, 97, 101, 110, 129, 143, 166, 180, 180, 203, 223, 244, 265, 312, 313, 325, 329, 331, 333, 351, 353, 361, 363, 899, 909, 930, 935, 949, 962, 966, 971], "q = (1/2, 1/2, 1/2)": [21, 29, 48, 51, 62, 70, 72, 74, 77, 84, 86, 90, 107, 110, 117, 120, 135, 140, 161, 182, 205, 221, 244, 267, 315, 316, 327, 333, 336, 337, 346, 355, 360, 361, 899, 900, 915, 916, 960, 968, 971, 981], "q = (1/2, 1/2, 0)": [21, 32, 52, 55, 63, 63, 69, 76, 80, 82, 91, 93, 100, 112, 118, 123, 133, 139, 166, 176, 210, 222, 242, 265, 316, 317, 328, 333, 334, 336, 346, 355, 360, 361, 900, 902, 914, 917, 962, 966, 969, 984]}, "dispersion_cm-1": {"(ζ, 0, 0)": {"ζ = 0": [-32, -5, 0, 0, 0, 20, 41, 64, 81, 83, 84, 85, 93, 115, 124, 128, 137, 157, 179, 184, 205, 226, 253, 268, 317, 321, 327, 333, 333, 339, 348, 351, 353, 358, 901, 914, 925, 931, 931, 958, 972, 981], "ζ = 1/2*": [-30, 30, 38, 38, 45, 49, 53, 67, 80, 82, 86, 93, 96, 100, 126, 129, 136, 164, 177, 184, 208, 223, 244, 266, 316, 317, 328, 328, 330, 336, 351, 352, 355, 362, 900, 911, 929, 935, 939, 958, 970, 976], "ζ = 1": [-31, 29, 42, 44, 53, 58, 60, 79, 80, 82, 87, 92, 97, 101, 110, 129, 143, 166, 180, 180, 203, 223, 244, 265, 312, 313, 325, 329, 331, 333, 351, 353, 361, 363, 899, 909, 930, 935, 949, 962, 966, 971]}, "(0, ζ, 0)": {"ζ = 0": [-32, 0, 0, 0, 8, 20, 41, 64, 81, 82, 85, 93, 96, 115, 118, 134, 143, 157, 179, 200, 205, 223, 233, 268, 317, 321, 326, 333, 336, 339, 347, 351, 352, 358, 901, 906, 914, 931, 941, 970, 972, 986], "ζ = 1/2*": [22, 30, 42, 51, 55, 57, 73, 78, 79, 83, 85, 91, 106, 109, 116, 127, 138, 139, 163, 182, 205, 222, 239, 266, 315, 317, 326, 334, 335, 340, 348, 351, 358, 363, 898, 901, 917, 920, 959, 968, 969, 982], "ζ = 1": [-31, 29, 42, 44, 53, 58, 60, 79, 80, 82, 87, 92, 97, 101, 110, 129, 143, 166, 180, 180, 203, 223, 244, 265, 312, 313, 325, 329, 331, 333, 351, 353, 361, 363, 899, 909, 930, 935, 949, 962, 966, 971]}, "(0, 0, ζ)": {"ζ = 0": [-32, -5, 0, 0, 0, 20, 41, 64, 81, 83, 84, 85, 93, 115, 128, 130, 136, 157, 179, 184, 205, 233, 250, 268, 317, 321, 328, 333, 333, 339, 349, 351, 352, 358, 901, 906, 914, 931, 931, 961, 972, 989], "ζ = 1/4*": [-34, -14, 15, 24, 26, 33, 38, 58, 80, 83, 85, 88, 96, 102, 126, 128, 141, 160, 180, 183, 206, 233, 249, 267, 317, 321, 327, 332, 333, 339, 349, 351, 353, 358, 901, 906, 914, 929, 933, 961, 972, 989], "ζ = 1/2": [-35, -16, 28, 28, 29, 42, 47, 58, 73, 82, 86, 89, 90, 100, 119, 127, 147, 161, 181, 182, 207, 232, 248, 267, 317, 321, 327, 332, 333, 340, 350, 351, 353, 357, 901, 905, 915, 928, 934, 961, 972, 989]}}, "density_of_states": {"bin_width_cm-1": 50, "percent_of_modes": [9, 21, 10, 6, 7, 2, 17, 7, 0, 0, 0, 0, 0, 0, 0, 0, 0, 2, 8, 9], "percent_imaginary": 0.9}, "mean_frequency_cm-1": null, "zero_point_energy_meV_per_atom": null, "vibrational_entropy_J_per_K_mol_atoms": null, "isochoric_heat_capacity_J_per_K_mol_atoms": null}, "structure": {"cell": {"a": 9.101, "b": 7.322, "c": 9.795, "beta": 119.74}, "sites": [["Cd", "4i", 0.1589, 0, 0.2004], ["Tc", "4i", 0.353, 0, 0.6558], ["O", "4i", 0.2035, 0, 0.4597], ["O", "4i", 0.4499, 0, 0.3264], ["O", "8j", 0.1725, 0.3101, 0.2567], ["Cl", "4i", 0.1597, 0, 0.9422]], "relaxed_in": "r²SCAN", "starting_structure": "a calculated one from the Alexandria database"}, "ground_state": {"method": "r²SCAN", "program": "our DFT code", "energy_above_hull_meV_per_atom": 10, "magnetic_order": "none"}, "notes_on_the_results": {"notes": ["There are imaginary modes at 4 of the 6 wavevectors that were calculated. The lowest calculated mode is 35i cm⁻¹ at q = (0, 0, 1/2). It has 86% of its kinetic energy on O. O moves furthest. So the crystal would distort at 0 K, unless zero-point motion prevents it. Heat can make such a structure stable, which harmonic phonons can't show.", "The sums over the modes don't count as values, since they need every mode to be real. With every imaginary mode, which is 0.9% of all, taken as a real one of the same size, the sums over the zone give a mean frequency of 325 cm⁻¹, a zero-point energy of 60.4 meV per atom, and at 298 K an entropy of 29.9 and a heat capacity of 19.6 J/(K·mol of atoms). The lowest gap in the spectrum runs from 210 to 217 cm⁻¹."]}, "run_times": {"this_property": ["Our DFT code, r²SCAN single point, 27 runs (14 atoms, 72 k-points): 28 to 65 s each on 4 vCPUs (Intel Xeon), summing to 23 min.", "Our DFT code, r²SCAN single point, 81 runs (28 atoms, 36 k-points): 9 to 35 s each on 16 vCPUs, summing to 27 min.", "Our DFT code, r²SCAN DFPT permittivity and Born charges with their ground state (14 atoms, 63 k-points, further k-points of its own for the field's response): 18 s on 16 vCPUs (Intel Xeon).", "phonopy, phonon spectrum and thermal properties from given force constants (14 atoms): 5 s on 4 vCPUs (AMD EPYC).", "phonopy, phonon density of states from given force constants (14 atoms): 3 s on 4 vCPUs (AMD EPYC).", "phonopy, phonon dispersion from given force constants (14 atoms): 1 s on 4 vCPUs (AMD EPYC).", "Together these used 8.9 vCPU-hours."]}}